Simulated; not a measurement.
{"formula": "ZrNI", "space_group": "Pmmn", "property": "quasiparticle band gap", "method": {"name": "G₀W₀ from r²SCAN, without phonons or spin–orbit coupling, but for the values that name the coupling", "program": "dft", "known_error": "We have no test on such halides, and in our tests on 47 oxides of early transition metals G₀W₀ from r²SCAN was 0.3 eV wider than the measured band gaps on average, and 1.2 above the edges of absorption."}, "notes": ["For the gap with spin–orbit coupling, each band edge is moved as the coupling moves it in r²SCAN.", "Excitons absorb light below this gap: in our calculations on halides by 0.1 eV in a network with a narrow gap, as in PbI₂, and by 0.5 to 2.3 eV where the gap is wide or the complexes are separate, as in NaCl, LiF and Cs₂TiBr₆.", "The DFT code gives the quasiparticle levels, and our own scripts extrapolate them in plane waves and k-points and interpolate them onto a denser mesh of k-points.", "Coordinates of k are in the reciprocal axes of the conventional cell."], "caution": "Some of these results are doubtful; see the notes after them.", "structure": {"origin_choice": 2, "cell": {"a": 3.746, "b": 4.1, "c": 9.475}, "sites": [["Zr", "2a", 0.25, 0.25, 0.0902], ["N", "2b", 0.25, 0.75, 0.0246], ["I", "2b", 0.25, 0.75, 0.6668]], "relaxed_in": "r²SCAN+rVV10", "starting_structure": "a calculated one from the Materials Project"}, "values": {"band_gap_eV": 2.79, "gap_type": "direct, or nearly so", "valence_top_at": "Γ", "conduction_bottom_at": "Γ", "least_direct_gap_eV": 2.79, "numerical_error_eV": 0.06, "quasiparticle_weight_at_valence_top": 0.79, "quasiparticle_weight_at_conduction_bottom": 0.79, "gap_between_the_same_states_in_r²SCAN_eV": 1.67, "gap_between_the_same_states_with_bare_exchange_eV": 9.1, "band_gap_with_spin_orbit_eV": 2.63, "least_direct_gap_with_spin_orbit_eV": 2.63}, "ground_state": {"method": "r²SCAN+rVV10", "program": "dft", "energy_above_hull_meV_per_atom": 0, "band_gap_eV": 1.66, "band_gap_with_spin_orbit_eV": 1.5, "magnetic_order": "none"}, "notes_on_the_results": {"notes": ["G₀W₀ starts from r²SCAN without rVV10, whose gap on this structure is 1.67 eV.", "Other k-points, in another valley or along a flat band, lie so near an edge in energy that whether the gap is direct is too close to tell. Taken at face value, the conduction band is about as high at the zone-boundary point k = (0, 0, 0.5) as at Γ.", "On 64 k-points, with the screening and the empty bands cut off at 100 eV, G₀W₀'s gap is an unconverged 2.70 eV. Extrapolating the mesh, from 32 and 64 points, changes that by 0.00 eV. Extrapolating the basis, by runs with harder PAW files and cutoffs of up to 260 eV on a coarser mesh, and by a remainder that is fitted to higher cutoffs in small cells, changes it by +0.08 eV. The numerical error is about ±0.06 eV, mostly from the basis."]}, "run_times": {"this_property": ["G₀W₀@r²SCAN quasiparticle energies with their ground state, 6 runs (6 atoms): from 9 s (4 k-points, 364 bands, 100 eV screening cutoff) to 26 s (64 k-points, 364 bands, 100 eV screening cutoff) on 4 vCPUs (AMD EPYC), summing to 98 s.", "r²SCAN+rVV10 single point with band energies (6 atoms, 60 k-points, bands at 17 k-points): 4 s on 4 vCPUs (AMD EPYC).", "r²SCAN single point, 2 runs (6 atoms): 5 s (60 k-points) and 8 s (252 k-points) on 4 vCPUs (AMD EPYC).", "r²SCAN single point with band energies, 2 runs (6 atoms, 60 k-points): 6 s (bands at 4 k-points) and 8 s (bands at 102 k-points) on 4 vCPUs (AMD EPYC).", "r²SCAN+SOC single point with band energies (6 atoms, 60 k-points, with a search for the band edges over many further k-points): 6 s on 16 vCPUs (AMD EPYC).", "Together these used 10 vCPU-minutes."]}}